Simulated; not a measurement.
{"formula": "CuZn2F6", "space_group": "P4_2/mnm", "property": "relaxed structure and formation energy", "method": {"name": "r²SCAN+U (U = 3 eV on Cu)", "program": "dft", "known_error": "On oxides, oxysalts and halides of mono- and divalent Cu in our tests, each left out of the fit of its elements' energies, it missed measured formation enthalpies by 0.02 eV per atom on average. Its competing phases and elements may have used one too. Put on one zero, their energies agreed within 0.13 meV per atom in nine of ten, but about one magnetic run in fifty ended in another state."}, "notes": ["A learned potential took the relaxation's first steps, and DFT finished it. No distortion of lower symmetry was looked for, except any that an order of spins or orbitals brings, so the crystal may be unstable against one.", "The hull is built from a list of measured and predicted phases of these elements, in the same method. Most of those were relaxed by a learned potential and then loosely by DFT, which in a few left the potential's cell as it was.", "The energies of the metals with a U, and of O₂, F₂ and Cl₂, each have a shift that is fitted to measured formation enthalpies.", "A label such as F1 counts that element's sites, in the structure's order.", "The formation energy is relative to Cu's fitted energy, hcp Zn and F₂'s fitted energy.", "Our list of phases has no other structure of this formula, so none was compared.", "Its gap is called direct or indirect in the zone of the magnetic cell, which is twice as large as the crystal's primitive cell and folds its bands.", "In our tests on five chlorides and bromides, the gap in r²SCAN with a U was up to 1.5 eV too narrow. We have tested no fluoride, whose gap may be several eV too narrow.", "r²SCAN+U can choose the wrong magnetic order, or give one to a crystal that really has none."], "caution": "Some of these results are doubtful; see the notes after them.", "structure": {"cell": {"a": 4.622, "c": 9.585}, "sites": [["Cu", "2a", 0, 0, 0], ["Zn", "4e", 0, 0, 0.3326], ["F", "4f", 0.2944, 0.2944, 0], ["F", "8j", 0.3006, 0.3006, 0.3316]], "relaxed_in": "r²SCAN+U (U = 3 eV on Cu)", "before_relaxation": {"source": "a calculated one from the Alexandria database", "space_group": "P4_2/mnm", "cell": {"a": 4.753, "c": 9.583}, "sites": [["Cu", "2a", 0, 0, 0], ["Zn", "4e", 0, 0, 0.3333], ["F", "4f", 0.3012, 0.3012, 0], ["F", "8j", 0.3037, 0.3037, 0.3334]]}}, "values": {"formation_energy_eV_per_atom": -2.35, "energy_above_hull_meV_per_atom": 12, "band_gap_eV": 2.73, "gap_is_direct": false, "least_direct_gap_eV": 2.74, "density_g_per_cm3": 5.0, "volume_Å3_per_atom": 11.38, "magnetic_order": "antiferromagnetic", "kind_of_order_is_decided_in_this_method": true, "net_moment_μB_per_formula_unit": 0.0, "dimensions_of_bonding": 3, "is_polar": false, "nearest_neighbours_Å": {"Cu–F": 1.92, "Zn–F": 1.96}, "neighbours": {"Cu": "6 F (2 at 1.92 and 4 at 2.07 Å) [CuF₆ octahedron, angles 78 to 102°]", "Zn": "6 F (2 at 1.96, 2 at 2.04 and 2 at 2.09 Å) [ZnF₆ octahedron, angles 79 to 100°]", "F1": "1 Cu at 1.92 Å and 2 Zn at 2.09 Å", "F2": "2 Zn at 1.96 and 2.04 Å and 1 Cu at 2.07 Å"}, "shortest_distances_of_other_pairs_Å": {"Cu–Zn": 3.19, "Zn–Zn": 3.21}, "lowest_mixture_of_other_formulas": [{"formula": "ZnF2", "space_group": "P4_2/mnm", "share_of_atoms": 0.667, "formation_energy_eV_per_atom": -2.605, "structure_is_from": "the Materials Project"}, {"formula": "CuF2", "space_group": "P2_1/c", "share_of_atoms": 0.333, "formation_energy_eV_per_atom": -1.878, "structure_is_from": "the Materials Project"}], "energy_above_that_mixture_meV_per_atom": 12}, "notes_on_the_results": {"notes": ["The relaxed crystal is itself among the listed phases, one from Alexandria.", "Occupations of the d shells' natural orbitals, out of 1 for each spin, with U = 3 eV on Cu: Cu, majority 1.00, 0.99 × 4 and minority 1.00 × 4, 0.18.", "The electrons with a U may settle in several states, and this is the lowest that a search found in this cell."]}, "run_times": {"relaxation_and_ground_state": ["The learned potential PET-MAD, first guess at the structure, which DFT may not use (18 atoms): 17 s on 4 vCPUs (AMD EPYC).", "r²SCAN+U single point, 10 runs: from 8 s (18 atoms, 75 k-points, light settings) to 63 s (36 atoms, 12 k-points, spin-polarised, light settings) on 4 vCPUs (AMD EPYC), summing to 4.4 min.", "r²SCAN+U single point, 4 runs (36 atoms, spin-polarised): from 12 s (32 k-points, light settings) to 65 s (96 k-points) on 16 vCPUs (AMD EPYC), summing to 1.9 min.", "r²SCAN+U search for the lowest filling of the orbitals, 2 runs (spin-polarised, light settings): 33 s (36 atoms, 8 k-points) and 2.0 min (18 atoms, 16 k-points) on 4 vCPUs (AMD EPYC).", "r²SCAN+U relaxation (18 atoms, 75 k-points, spin-polarised, 5 steps): 13 s on 16 vCPUs (AMD EPYC).", "r²SCAN+U single point with band energies, 3 runs (36 atoms, 96 k-points, spin-polarised): from 42 s (bands at 6 k-points) to 94 s (bands at 53 k-points) on 16 vCPUs (AMD EPYC), summing to 3.2 min.", "Together these used 1.9 vCPU-hours."]}}